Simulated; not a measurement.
{"formula": "Ti2ZnGa", "space_group": "P4/mmm", "property": "relaxed structure and formation energy", "method": {"name": "r²SCAN", "program": "dft", "known_error": "On alloys and other crystals with few anions or none in our tests, it missed measured formation enthalpies by 0.05 eV per atom and volumes by 1.5% on average. Its competing phases and elements may have used any of our builds. Put on one zero, their energies agreed within 0.13 meV per atom in nine of ten, but about one magnetic run in fifty ended in another state."}, "notes": ["A learned potential took the relaxation's first steps, and DFT finished it. No distortion of lower symmetry was looked for, except any that an order of spins or orbitals brings, so the crystal may be unstable against one.", "The hull is built from a list of measured and predicted phases of these elements, in the same method. Most of those were relaxed by a learned potential and then loosely by DFT, which in a few left the potential's cell as it was.", "In our tests the cohesive energies of 22 transition metals missed by 0.4 eV per atom on average, and a compound carries its elements' errors in proportion.", "The states at the Fermi level are averaged over about 0.1 eV.", "The formation energy is relative to ω-Ti (lower in r²SCAN than its usual form), hcp Zn and α-Ga.", "r²SCAN can give a metal moments that are too large, or that the real one lacks, and can choose the wrong order."], "values": {"formation_energy_eV_per_atom": -0.392, "energy_above_hull_meV_per_atom": 37, "cohesive_energy_eV_per_atom": 3.81, "band_gap_eV": 0.0, "states_at_fermi_level_per_eV_per_atom": 0.38, "unenhanced_sommerfeld_coefficient_mJ_per_K2_per_mol_of_atoms": 0.89, "density_g_per_cm3": 6.17, "volume_Å3_per_atom": 15.53, "magnetic_order": "antiferromagnetic", "kind_of_order_is_decided_in_this_method": true, "net_moment_μB_per_formula_unit": 0.0, "dimensions_of_bonding": 3, "is_polar": false, "nearest_neighbours_Å": {"Ga–Ga": 2.78, "Ti–Ti": 2.78, "Zn–Zn": 2.78}, "neighbours": {"Ti": "4 Ti at 2.78 Å, 4 Zn at 2.80 Å and 4 Ga at 2.83 Å [cuboctahedron]", "Zn": "4 Zn at 2.78 Å and 8 Ti at 2.80 Å [cuboctahedron]", "Ga": "4 Ga at 2.78 Å and 8 Ti at 2.83 Å [cuboctahedron]"}, "lowest_mixture_of_other_formulas": [{"formula": "Ti5Ga3", "space_group": "I4/mcm", "share_of_atoms": 0.6, "formation_energy_eV_per_atom": -0.507, "structure_is_from": "the Materials Project"}, {"formula": "TiZn2", "space_group": "P6_3/mmc", "share_of_atoms": 0.3, "formation_energy_eV_per_atom": -0.29, "structure_is_from": "the Materials Project"}, {"formula": "TiZn2Ga", "space_group": "P4/mmm", "share_of_atoms": 0.1, "formation_energy_eV_per_atom": -0.374, "structure_is_by_analogy": true}], "energy_above_that_mixture_meV_per_atom": 37}, "structure": {"cell": {"a": 2.78, "c": 8.037}, "sites": [["Ti", "2g", 0, 0, 0.2473], ["Zn", "1c", 0.5, 0.5, 0], ["Ga", "1d", 0.5, 0.5, 0.5]], "relaxed_in": "r²SCAN", "before_relaxation": {"source": "a calculated one from the Alexandria database", "space_group": "P4/mmm", "cell": {"a": 2.823, "c": 7.825}, "sites": [["Ti", "2g", 0, 0, 0.2513], ["Zn", "1c", 0.5, 0.5, 0], ["Ga", "1d", 0.5, 0.5, 0.5]]}}, "notes_on_the_results": {"notes": ["Another structure of this formula, one from OQMD in space group P4/mmm too but with its atoms arranged differently, lies 26 meV per atom below the crystal. That structure has a formation energy of −0.418 eV per atom and 15.5 Å³ per atom, and is listed with 4 atoms in its primitive cell. On its own mesh of k-points, that structure's gap is zero in r²SCAN."]}, "run_times": {"relaxation_and_ground_state": ["The learned potential PET-MAD, first guess at the structure, which DFT may not use (4 atoms): 15 s on 4 vCPUs (AMD EPYC).", "r²SCAN single point, 18 runs: from 6 s (4 atoms, 486 k-points, light settings) to 20 s (8 atoms, 294 k-points, spin-polarised, light settings) on 4 vCPUs, summing to 4.0 min.", "r²SCAN single point (8 atoms, 1,734 k-points, spin-polarised): 22 s on 16 vCPUs (Intel Xeon).", "r²SCAN relaxation, 2 runs (4 atoms, 588 k-points, spin-polarised): 17 s (8 steps) and 24 s (6 steps) on 4 vCPUs.", "r²SCAN relaxation, 5 runs (spin-polarised): from 18 s (4 atoms, 3,468 k-points, 5 steps) to 37 s (4 atoms, 3,380 k-points, 5 steps) on 16 vCPUs, summing to 2.2 min.", "r²SCAN single point with band energies (4 atoms, 3,468 k-points, bands at 313 k-points, spin-polarised): 31 s on 16 vCPUs (Intel Xeon).", "Together these used 69 vCPU-minutes."]}}